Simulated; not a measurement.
{"formula": "ZrNiSn", "space_group": "F-43m", "property": "point defect", "of": {"defect": "As on Sn's site"}, "method": {"name": "r²SCAN supercell at one k-point, searched from several starting structures in PBEsol, corrected for its size, and set against HSE06's band edges", "program": "VASP 6.6.1, with our DFT code for the band edges and the permittivity, and pydefect 0.10.1 for the correction"}, "notes": ["Charges from +1 to −1 were calculated, in a supercell of 48 atoms whose images lie 10.6 Å apart. There, at one mean-value k-point, away from Γ, VASP relaxed ten defect structures with PBEsol, and then, with r²SCAN, the best at each charge that the defect held. A relaxation stops, often at its first step in the second functional, once it is predicted to gain under 4 meV more in the first or 8 meV in the second, and that gain is counted. One that runs out of steps may have up to 50 meV left. The size correction (after Kumagai and Oba) uses a static permittivity of 25.", "Only the nearest neighbours are listed, so longer bonds may be left out.", "The remaining notes are on the crystal's structure and ground state.", "In an intermetallic compound, boride, carbide or silicide of a transition metal, the gap in r²SCAN can be too wide as well as too narrow."], "caution": "Some of these results are doubtful; see the notes after them.", "structure": {"cell": {"a": 6.114}, "sites": [["Zr", "4a", 0, 0, 0], ["Ni", "4c", 0.25, 0.25, 0.25], ["Sn", "4b", 0.5, 0.5, 0.5]], "relaxed_in": "r²SCAN", "starting_structure": "a calculated one from the Materials Project"}, "values": {"host_band_gap_eV": 0.58, "stable_charges": [1, 0], "further_charges_may_be_stable": true, "transition_levels": [{"charges": "+1/0", "above_valence_band_eV": 0.57, "below_conduction_band_eV": 0.01, "kind": "shallow donor"}], "formation_energy_with_fermi_level_at_valence_band_top_eV": {"+1": -0.35, "0": 0.22}, "formation_energy_with_fermi_level_in_mid_gap_eV": -0.06, "growth_for_these_energies": {"favours_the_defect": "most", "chemical_potentials_from_elements_at_0_K_eV": {"As": -1.24, "Sn": -0.61}, "in_equilibrium_with": ["solid Zr₂Ni₇ from the Materials Project", "solid Zr₃Ni₇As₄ (structure by analogy)", "solid Zr₂NiAs₂ from the Materials Project"]}}, "ground_state": {"method": "r²SCAN", "program": "our DFT code", "energy_above_hull_meV_per_atom": 0, "magnetic_order": "none"}, "notes_on_the_results": {"notes": ["Aligned by the mean electrostatic potential, HSE06's valence-band top lies 0.13 eV below r²SCAN's, and its conduction-band bottom 0.14 eV below r²SCAN's, whose gap is 0.59 eV with the supercell's settings. These values leave out spin–orbit coupling, which hardly changes the ground state's gap. Unless it is said below, a deep level stays put while those edges move, so its depth changes by that edge's shift.", "The level (+1/0) is shallow: no deeper state of its electron was found by a search that began in PBEsol, and a hydrogen-like model with a calculated band mass of 0.59 free-electron masses binds it by roughly 0.013 eV.", "At a charge of +1, it has 4 Ni at 2.56 Å and 6 Zr at 3.03 Å, where Sn had 4 Ni at 2.65 Å and 6 Zr at 3.06 Å.", "This method can miss carriers that trap themselves on low-spin Co in its oxides, so it may miss one on Ni here, and a shallow level may in truth be deep. At a charge of −1 the extra electrons spread widely from each of the search's usual starting structures that settled in PBEsol, whose conduction band lies too low. So four distorted starting structures were relaxed again at a k-point where that band lies 0.55 eV higher. None gave a settled structure with those electrons localised in the gap. A DX centre isn't ruled out.", "With the Fermi level less than 0.35 eV above the valence-band top its energy is below zero, so it would form until it had pushed the Fermi level back.", "The remaining notes are on the crystal's structure and ground state.", "Learned potentials relaxed some other structures of this formula and put them higher, and DFT didn't calculate them, so one may still be lower."], "on_the_method": {"known_error": "Twenty donors' levels were 0.15 eV from measured ones on average, but the seven deeper than 0.1 eV were 0.4 off and the worst 1.4; formation energies were 0.5 eV off for Schottky and Frenkel pairs, nearly all in halides, and a like calculation of neutral oxygen vacancies was 0.8 eV off."}}, "run_times": {"this_property": ["Our DFT code, r²SCAN single point (3 atoms, 6×6×6 k-mesh): 6 s on 4 vCPUs (Intel Xeon Platinum 8259CL).", "Our DFT code, HSE06 single point with band energies (3 atoms, 7×7×7 k-mesh, bands at 2 k-points): 11 s on 16 vCPUs (AMD EPYC).", "Our DFT code, r²SCAN single point with band energies (3 atoms, 7×7×7 k-mesh, bands at 4 k-points): 3 s on 4 vCPUs (AMD EPYC 9R45).", "Our DFT code, r²SCAN DFPT Γ-point phonons, permittivity and Born charges with their ground state (3 atoms, 7×7×7 k-mesh, further k-points of its own for the field's response): 17 s on 4 vCPUs (Intel Xeon Platinum 8488C).", "pydefect, finite-size charge corrections, 9 runs: 2 to 3 s each on 4 vCPUs (Intel Xeon), summing to 22 s.", "Its runs, timed or not, include those on the perfect crystal, and any on an element, but not those behind its hull of competing phases."]}}